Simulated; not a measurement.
{"formula": "Co2Ga2Sn", "space_group": "P-3m1", "property": "Bader charges", "method": {"name": "r²SCAN, with Bader's analysis of the density", "program": "our DFT code", "known_error": "In our tests on over 100 crystals, our DFT code's and VASP's mean charges of an element differed by 0.01 e in the median, and by about 0.3 e at most, in perchlorates, where our DFT code's match a calculation with all the electrons."}, "notes": ["A Bader charge is not an oxidation state: in a salt it's usually smaller, and in an alloy it also counts how the atoms share the space.", "Our own script averages the atoms' charges, and gives any maximum of the density on a bond between two like atoms of a non-metal or metalloid to those atoms.", "Electrons between the atoms, as in an electride, count as an atom's unless the density has a maximum there.", "The values leave out spin–orbit coupling.", "The remaining notes are on the crystal's structure and ground state.", "r²SCAN puts the magnetic metals Cr, Fe and Co too low in energy beside many of their compounds, so one that has been made can seem unstable, most of all where that element is among its competing phases. r²SCAN puts grey tin, the reference for Sn, about 0.1 eV per atom too far below white tin, the metal (against the real difference in Mehl et al., arXiv:2010.07168). So a metal's formation energy can be about 0.1 eV too high for each Sn atom, as our fit to measured intermetallics also finds, with a wide scatter. That changes its energy above the hull only where elemental Sn is a competing phase.", "r²SCAN can give a metal moments that are too large, or that the real one lacks, and can choose the wrong order."], "caution": "The crystal's structure or ground state is in some doubt; see the notes after the results.", "values": {"mean_charges_e": {"Co": -0.42, "Ga": 0.24, "Sn": 0.35}, "mean_basin_volumes_Å3": {"Co": 13.2, "Ga": 15.1, "Sn": 18.0}}, "structure": {"cell": {"a": 4.2, "c": 4.875}, "sites": [["Co", "2d", "1/3", "2/3", 0.143], ["Ga", "2d", "1/3", "2/3", 0.6332], ["Sn", "1a", 0, 0, 0]], "relaxed_in": "r²SCAN", "starting_structure": "a guess, made by putting other elements into a known structure and scaling its cell"}, "ground_state": {"method": "r²SCAN", "program": "our DFT code", "energy_above_hull_meV_per_atom": 126, "magnetic_order": "antiferromagnetic"}, "notes_on_the_results": {"notes": ["The remaining notes are on the crystal's structure and ground state.", "In its magnetic order, a distortion strains the crystal by up to 0.4% and shifts atoms by up to 0.01 Å, which is averaged out in the structure that is given."]}, "run_times": {"this_property": ["Our DFT code, r²SCAN single point with Bader charges (10 atoms, 576 k-points, spin-polarised): 50 s on 16 vCPUs (AMD EPYC)."]}}